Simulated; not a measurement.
{"formula": "Ge3Ir2S3", "space_group": "R-3", "property": "point defect", "of": {"defect": "Br on S's site", "site": ["S", "18f", 0.0251, 0.1881, 0.8348]}, "method": {"name": "HSE06 supercell at one k-point, with the atoms held where r²SCAN left them after a search in PBEsol, and corrected for its size", "program": "VASP 6.6.1, with our DFT code for the band gap and the permittivities, our DFT code for the step to the valence-band top, and pydefect 0.10.1 for the correction", "known_error": "Twenty donors' levels were 0.13 eV from measured ones on average, but the eight deeper than 0.1 eV were 0.3 off and the worst 1.2. Any check of this hybrid's levels against measurement, here or in the notes, used r²SCAN's step from the supercell's highest filled level to the valence-band top. None was repeated with the hybrid's own step, which is used here. That step is calculated in our DFT code, and is taken to be the same in VASP."}, "notes": ["Only the nearest neighbours are listed, so longer bonds may be left out.", "The remaining notes are on the crystal's structure and ground state.", "The gap in r²SCAN is typically 20 to 30% too narrow, by our tests."], "caution": "Some of these results are doubtful; see the notes after them.", "values": {"host_band_gap_eV": 1.59, "stable_charges": [1, 0, -1], "transition_levels": [{"charges": "+1/0", "above_valence_band_eV": null, "below_conduction_band_eV": null}, {"charges": "0/-1", "above_valence_band_eV": null, "below_conduction_band_eV": null}]}, "structure": {"cell": {"a": 11.768, "c": 14.482}, "sites": [["Ge", "18f", 0.0168, 0.1781, 0.3399], ["Ge", "18f", 0.0588, 0.6, 0.6027], ["Ir", "6c", 0, 0, 0.2482], ["Ir", "18f", 0.0004, 0.4987, 0.7528], ["S", "18f", 0.0251, 0.1881, 0.8348], ["S", "18f", 0.0508, 0.596, 0.0958]], "relaxed_in": "r²SCAN", "starting_structure": "a calculated one from the Open Quantum Materials Database"}, "ground_state": {"method": "r²SCAN", "program": "our DFT code", "energy_above_hull_meV_per_atom": 0, "magnetic_order": "none"}, "notes_on_the_results": {"notes": ["Charges from +1 to −1 were calculated, in a supercell of 64 atoms whose images lie 11.8 Å apart. There, at one mean-value k-point, away from Γ, VASP relaxed 13 defect structures with PBEsol, and then, with r²SCAN, the best at each charge that the defect held. A relaxation stops, often at its first step in the second functional, once it is predicted to gain under 4 meV more in the first or 8 meV in the second, and that gain is counted. One that runs out of steps may have up to 50 meV left. The size correction (after Kumagai and Oba) uses a static permittivity of 16.6 to 17.0 by axis. Of two sites it is on the one that is lowest at a charge of +1, by 0.02 eV in PBEsol. Its other charges were started only there, and on another site its levels may differ.", "VASP then ran HSE06 on three of the defect's structures and on the perfect cell, with the atoms held. Those are the states that were stable in r²SCAN or might become so, and the hybrid hasn't tested any other charge. The valence-band top is the perfect cell's highest level, moved by HSE06's own step from its k-point to the true top, and the gap of 1.6 eV is HSE06's by our DFT code. These values leave out spin–orbit coupling, which hardly changes the ground state's gap. The step from the perfect cell's highest filled level to the valence-band top is 0.73 eV, by two HSE06 runs in our DFT code on r²SCAN's structures: the perfect supercell at its one k-point, and the crystal's own cell on a k-mesh. Having only one k-point shifts that level, usually downwards through the exact exchange, and counting the step from it cancels that error.", "A carrier is widely spread in the hybrid. In so small a cell its exchange with itself and the size correction then make its level too deep, so that isn't settled.", "As the Fermi level rises through the gap, the defect's charge goes from +1 to 0, then −1. (+1/0) isn't settled, and came out 1.17 eV above the valence-band top and 0.42 eV below the conduction-band bottom. (0/−1) isn't settled, and came out 1.17 eV above the valence-band top and 0.42 eV below the conduction-band bottom.", "At a charge of +1, it has 2 Ir at 2.51 to 2.53 Å and 2 Ge at 2.54 to 2.83 Å, where S had 2 Ge at 2.37 to 2.57 Å and 2 Ir at 2.40 to 2.43 Å. At a charge of 0, with one unpaired electron, it has 2 Ir at 2.50 to 2.53 Å and 1 Ge at 2.54 Å, where S had 2 Ge at 2.37 to 2.57 Å and 2 Ir at 2.40 to 2.43 Å (of which 1 Ge is now 3.09 Å away). At a charge of −1, it has 1 Ge at 2.51 Å and 2 Ir at 2.51 to 2.54 Å, where S had 2 Ge at 2.37 to 2.57 Å and 2 Ir at 2.40 to 2.43 Å (of which 1 Ge is now 3.53 Å away), and one Ge atom has moved 1.0 Å away from the defect's site.", "At a charge of 0 a carrier has a wide orbital, which in so small a cell gains up to 0.11 eV too much by exchange with itself, so it may be bound that much less."]}, "run_times": {"this_property": ["Our DFT code, HSE06 single point with band energies (32 atoms, 32 k-points, bands at 1 k-point): 3.4 min on 32 vCPUs (AMD EPYC).", "Our DFT code, r²SCAN single point with band energies (32 atoms, 32 k-points, bands at 4 k-points): 11 s on 16 vCPUs (AMD EPYC).", "Our DFT code, r²SCAN DFPT Γ-point phonons, permittivity and Born charges with their ground state (32 atoms, 54 k-points, further k-points of its own for the field's response): 12 s on one H100 GPU.", "pydefect, finite-size charge corrections, 14 runs: 1 to 3 s each on 4 vCPUs (AMD EPYC), summing to 35 s.", "Our DFT code, HSE06 single point of the perfect supercell for the step to the valence-band top (64 atoms, 1 k-point): 36 s on 16 vCPUs (Intel Xeon).", "Our DFT code, HSE06 single point with band edges for the step to the valence-band top (32 atoms, 27 k-points): 57 s on 16 vCPUs (Intel Xeon).", "Its runs, timed or not, include those on the perfect crystal, and the semilocal search for the defect's structures."]}}